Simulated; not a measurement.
{"formula": "NdFe3(BO3)4", "space_group": "R32", "property": "surface energy and band edges", "of": {"face": "(0 1 -1 2)", "termination": "half a plane of O, with FeB at 0.49 Å, half a plane of O at 0.61 Å and O at 0.85 Å beneath it as cut"}, "method": {"name": "r²SCAN+U (U = 2.5 eV on Fe) on a slab, with HSE06 for the band edges that are marked so", "program": "our DFT code", "known_error": "Magnets with a gap are untested, and on ten faces of other crystals ionisation energies were on average 0.8 eV too low in r²SCAN and 0.4 eV off in HSE06, and up to 1.7 and 1.1 too low. No slab in those tests had a U."}, "notes": ["The slab was started in the crystal's magnetic order, and no other was tried at the face.", "The band edges are the crystal's own, and leave out the face's states in the gap.", "The moments are sizes, for each element's outermost atoms, however deep those lie. Each is within a sphere whose radius is about 0.4 of its atom's shortest bond, so a change in that bond at the face changes the value by that alone.", "The cut isn't flat, but goes round some atoms.", "The cut breaks 10.2 Fe–O (1.97 to 2.06 Å) and 3.4 Nd–O (2.41 Å) bonds per nm², for the two new faces together.", "With a U, the d or f electrons at a face may have several states, and no other was sought.", "The band edges leave out the 4f levels of Nd, which may really lie in the gap and set the ionisation energy or the affinity.", "The slab is bare and stoichiometric. A learned potential (PET-OMat) chose its cut and starting positions, from which r²SCAN+U relaxed it, with its middle held. A reconstruction may have been missed.", "The remaining notes are on the crystal's structure and ground state.", "Nd is calculated as trivalent, with its 4f electrons held in the core, so their moment and levels are left out. Its PAW file is pslibrary's, regenerated with an added f projector that was set by agreement with VASP.", "In our tests on oxides, the gap in r²SCAN with a U missed measured ones by 0.5 eV on average, and was about as often too wide as too narrow.", "r²SCAN+U can choose the wrong magnetic order, or give one to a crystal that really has none."], "caution": "Some of these results are doubtful; see the notes after them.", "structure": {"cell": {"a": 9.614, "c": 7.643}, "sites": [["Nd", "3a", 0, 0, 0], ["Fe", "9d", 0.5497, 0, 0], ["B", "3b", 0, 0, 0.5], ["B", "9e", 0.4472, 0, 0.5], ["O", "9e", 0.5906, 0, 0.5], ["O", "9e", 0.8564, 0, 0.5], ["O", "18f", 0.0249, 0.214, 0.1854]], "relaxed_in": "r²SCAN+U (U = 2.5 eV on Fe)", "starting_structure": "a measured one from the Crystallography Open Database", "slab": {"atoms": 200, "thickness_A": 17.4, "surface_cell": {"a": 9.61, "b": 12.21, "gamma": 90.0}}}, "values": {"surface_energy_J_per_m2": 1.08, "ionisation_energy_eV": 6.7, "electron_affinity_eV": 4.05, "ionisation_energy_hse06_eV": 7.47, "electron_affinity_hse06_eV": 3.74, "gap_at_face_eV": 1.81, "filled_surface_states_above_valence_top_eV": 0.44, "empty_surface_states_below_conduction_bottom_eV": 0.4, "tensile_surface_stress_averaged_over_directions_N_per_m": 1.7, "outer_atoms_move_out_from_slab_middle_A": {"O": -0.3}, "moment_within_spheres_of_topmost_atoms_μB": {"Fe": 3.79}, "their_moment_within_spheres_in_the_crystal_μB": {"Fe": 4.03}}, "ground_state": {"method": "r²SCAN+U", "program": "our DFT code", "energy_above_hull_meV_per_atom": 15, "magnetic_order_without_4f_moments": "antiferromagnetic"}, "notes_on_the_results": {"notes": ["The surface stress isn't converged with thickness: a thinner slab gives 1.4 N/m."]}, "run_times": {"this_property": ["The learned potential PET-OMat, first guess at the structure, which DFT may not use (40 atoms): 8 s on 4 vCPUs (Intel Xeon).", "The learned potential PET-OMat, screening and relaxations of candidate slabs, 5 runs: from 8 s (at most 96 atoms) to 15 min (at most 200 atoms, 9 faces) on 16 vCPUs (AMD EPYC), summing to 30 min.", "Our DFT code, r²SCAN+U single point, 18 runs (spin-polarised): from 27 s (40 atoms, 45 k-points) to 16 min (320 atoms, 4 k-points, cell with vacuum) on 16 vCPUs, summing to 68 min.", "Our DFT code, r²SCAN+U relaxation in a fixed cell, 6 runs (spin-polarised, cell with vacuum): from 91 s (80 atoms, 6 k-points, 6 steps) to 6.5 min (200 atoms, 4 k-points, 6 steps) on 16 vCPUs (AMD EPYC), summing to 24 min.", "Our DFT code, r²SCAN+U relaxation in a fixed cell, 2 runs (320 atoms, 4 k-points, spin-polarised, cell with vacuum): 7.4 min (6 steps) and 11 min (7 steps) on 32 vCPUs (AMD EPYC).", "Our DFT code, r²SCAN+U single point with band energies, 4 runs (spin-polarised): from 13 s (40 atoms, 3×3×3 k-mesh, bands at 1 k-point) to 27 min (320 atoms, 4 k-points, bands at 14 k-points, cell with vacuum) on 16 vCPUs (AMD EPYC), summing to 42 min.", "Our DFT code, r²SCAN+U single point with band energies (320 atoms, 4 k-points, bands at 14 k-points, spin-polarised, cell with vacuum): 16 min on 32 vCPUs (AMD EPYC).", "Our DFT code, HSE06 single point with band energies (40 atoms, 3×3×3 k-mesh, bands at 2 k-points, spin-polarised): 5.4 min on 16 vCPUs (Intel Xeon).", "Our DFT code, HSE06 single point, 4 runs (spin-polarised, cell with vacuum): from 45 min to 70 min (both of those: 200 atoms, 1 k-point) on 32 vCPUs, summing to 3.8 h.", "Together these used 186 vCPU-hours.", "These runs were for 4 cuts of its faces together."]}}